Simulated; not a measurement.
{"formula": "Sr2NiNbO6", "space_group": "C2/m", "property": "electric field gradients and quadrupole couplings", "method": {"name": "r²SCAN+U (U = 2.4 eV on Ni)", "program": "our DFT code", "known_error": "In our tests on 74 crystals, none a known magnet or with a U, 83 quadrupole couplings lay typically 10% from the measured ones, but small ones can be far off, and in four salts with nearly degenerate d orbitals Fe's Mössbauer splittings were mostly 1.6 to 3 times too large."}, "notes": ["The gradients are for atoms at rest. Vzz is the tensor's principal value of largest size. A coupling is the size of eQVzz/h, for the isotope's tabulated quadrupole moment Q (Stone, IAEA, INDC(NDS)-0833, 2021). A site's number counts its element's sites in the structure's order.", "The gradient at Ni is less sure than the known error says. In our repeats of gradients over 0.3 × 10²¹ V/m² that passed our other checks, our DFT code's and VASP's sizes differed by over a quarter at 17 of 48 sites of Ni and 12 of 44 of Ir, against 4% of all others.", "The gradients are those of the magnetic state, whose order, uneven filling of the orbitals or slight distortion can give a site a gradient or an asymmetry that the structure's symmetry forbids. Where it makes a site's atoms differ, the largest is given. An NQR line leaves out the hyperfine field of that order, which would split it.", "The remaining notes are on the crystal's structure and ground state.", "r²SCAN+U can choose the wrong magnetic order, or give one to a crystal that really has none."], "caution": "Some of these results are doubtful; see the notes after them.", "structure": {"cell": {"a": 9.603, "b": 5.55, "c": 5.568, "beta": 125.43}, "sites": [["Sr", "4i", 0.2503, 0, 0.7509], ["Ni", "2a", 0, 0, 0], ["Nb", "2d", 0, 0.5, 0.5], ["O", "4i", 0.2491, 0, 0.2801], ["O", "8j", 0.0157, 0.2497, 0.7658]], "relaxed_in": "r²SCAN+U (U = 2.4 eV on Ni)", "starting_structure": "a calculated one from the Alexandria database"}, "values": {"sites": {"Sr": {"Vzz_1e21_V_per_m2": -0.9, "asymmetry": 0.46, "isotope": "87Sr", "quadrupole_coupling_size_MHz": 6.64, "highest_NQR_line_MHz": 1.09}, "Ni": {"Vzz_1e21_V_per_m2": 0.35, "asymmetry": 0.23, "isotope": "61Ni", "quadrupole_coupling_size_MHz": 1.36, "highest_NQR_line_MHz": 0.686}, "Nb": {"Vzz_1e21_V_per_m2": -0.33, "asymmetry": 0.16, "Vzz_axis": "at 45° to its shortest bond (to O)", "isotope": "93Nb", "quadrupole_coupling_size_MHz": 2.52, "highest_NQR_line_MHz": 0.419}, "O1": {"Vzz_1e21_V_per_m2": 7.0, "asymmetry": 0.06, "isotope": "17O", "quadrupole_coupling_size_MHz": 4.33, "highest_NQR_line_MHz": 1.3}, "O2": {"Vzz_1e21_V_per_m2": 6.64, "asymmetry": 0.0, "isotope": "17O", "quadrupole_coupling_size_MHz": 4.11, "highest_NQR_line_MHz": 1.23}}}, "ground_state": {"method": "r²SCAN+U", "program": "our DFT code", "energy_above_hull_meV_per_atom": 9, "magnetic_order": "ferromagnetic", "kind_of_order_is_decided_in_this_method": false}, "notes_on_the_results": {"notes": ["At Nb, a coarser mesh of k-points changes the gradient by 20%.", "By Löwdin's projections, Nb's d orbitals hold 3.17 electrons, and dxy + dx²−y² − (dxz + dyz)/2 − dz² is 0.00, with z along the axis of Vzz. These counts move charge from anions to cations, so they compare only between sites with like neighbours, and to about 0.03 electron. A positive imbalance makes Vzz more positive, but uneven p orbitals, which aren't counted, often outweigh it.", "At Sr, Ni, O1 and O2, a coarser mesh of k-points may change the gradient by up to a quarter, or by 0.04 × 10²¹ V/m² where it is small.", "The remaining notes are on the crystal's structure and ground state.", "The crystal's relaxation began in space group P2_1/c with 20 atoms in the primitive cell, and ended within 0.03 Å of the higher symmetry of space group C2/m.", "The magnetic order is undecided, since the lowest states are too close to rank with confidence.", "The electrons with a U may settle in several states, and this is the lowest that a search found in this cell.", "The crystal comes out as a metal with its U, which suits insulators: a U favours moments, and an order of charges or orbitals that would open a gap can be missed."]}, "run_times": {"this_property": ["Our DFT code, r²SCAN+U single point with electric field gradients, 2 runs (20 atoms, spin-polarised): 68 s (378 k-points) and 2.5 min (768 k-points) on 16 vCPUs (AMD EPYC).", "Our DFT code, r²SCAN+U single point (20 atoms, 378 k-points, spin-polarised): 80 s on 16 vCPUs (AMD EPYC).", "Together these used 80 vCPU-minutes."]}}